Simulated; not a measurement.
{"fragment": "Mo(CO)6", "formula": "MoC6O6", "face": "Mo(110)", "about": "Part of a network of reactions for the thermal atomic layer deposition of Mo on itself. The slab was cut from the crystal at rev-vdW-DF2's lattice (a = 3.149 Å), and is 6.7 Å thick, with its lowest 50% of atoms held. In rev-vdW-DF2's tests of this slab with Cl, CO and an adatom, a finer k-mesh than the energies' moved an energy of adsorption by up to 0.03 eV (1.5%), a wider cell (where the site was the same) by 0.02 eV (0.8%), and more held layers by 0.02 eV (0.9%), where the percentages are of those energies' mean size. ", "method": "Plane-wave PAW DFT. rev-vdW-DF2 made the structures and vibrations, from starts that learned potentials proposed, and r²SCAN+rVV10, optB88-vdW and RPBE are single points on those structures. optB88-vdW is close kin to rev-vdW-DF2, so their agreement shows little, and RPBE has no dispersion, so it binds large fragments too weakly. A star marks what is adsorbed. Each fragment is alone in its cell on a clean face, where a film that grows is crowded and rough. Energies are electronic, with no zero-point energy unless they say so. The slab is Mo100, with its lowest 50 atoms held, in a cell of 1.75 nm² by 25 Å, with a dipole correction. Its k-mesh is 2×2 shifted for structures and 3×3 for energies, which are extrapolated from a Gaussian smearing of 0.2 eV. Each energy had a search for lower electronic states. rev-vdW-DF2's also tested for a magnet, and the other methods have spin only where it found one. Free molecules and solids were relaxed in rev-vdW-DF2 too, in cells and meshes of their own, and each method has one cutoff for them and the slab. Atoms count as bonded within 1.22 times the sum of their covalent radii plus 0.1 Å, and hollows of different stacking aren't told apart. Wavenumbers are with the slab held still, so by the reduced mass the stretch of a bond to one of its atoms is too low, by up to about half where that atom is much the lighter.", "search": "The learned potential PET-MAD relaxed 64 starts, which were made by bringing the free molecule down onto the face, and as that could put its centre on the slab, 48 more that were docked. It then tried 32 changes to the lowest. Another learned potential relaxed 96 more starts. DFT relaxed 4 of the proposed structures.", "known_errors": ["Against 9 binding energies of H, O and small molecules on Ru, Rh and Ir, derived from measurements, the mean absolute error was 0.33 eV (29% of the mean size) in rev-vdW-DF2, 0.49 (43%) in r²SCAN+rVV10, 0.33 (29%) in optB88-vdW and 0.29 (25%) in RPBE. In rev-vdW-DF2, all of them were too strong. RPBE's error is mostly that of NH₃ and two alkanes, which it binds too weakly or not at all. In rev-vdW-DF2, 7 differences between them of over 0.2 eV (0.61 on average) were 25% off, and 100% had the right sign. So rev-vdW-DF2 missed our pass mark (0.2 eV and 25%, with differences under 50% off and 85% right in sign). Trends between faces are barely tested. No measured case had a halogen, a precursor or a large ligand, or was on Mo or a compound.", "In all 26 whole reactions that were checked against tabulated enthalpies (of metal halides, carbonyls and RuO₄), all four methods put the way from the gaseous precursor to the film too far uphill, by a mean 1.6 to 1.9 eV a molecule (47% to 57% of the mean size). Their spread doesn't show this error, and how it's shared among the steps is unknown.", "A random 75 early fragments were searched again, about three times as hard and from another seed. In rev-vdW-DF2 that found a state over 0.1 eV lower (3% of a mean formation energy) in 6 of them, by at most 0.8 eV. The larger ones among them had had about 50 to 65 starts on PET-MAD, where later ones have 112."], "adsorption_energy_eV": {"reaction": "Mo(CO)6(g) → Mo(CO)6*", "rev-vdW-DF2": -4.69, "r²SCAN+rVV10": -5.26, "optB88-vdW": -4.4, "RPBE": -2.05, "range": "3.21 eV, 78% of their mean size (0.86 eV without RPBE)", "signs": "agree"}, "formation_energy_eV": {"reaction": "Mo(solid) + 6 CH4(g) + 6 H2O(g) → Mo(CO)6* + 18 H2(g)", "rev-vdW-DF2": 6.74, "r²SCAN+rVV10": 7.9, "optB88-vdW": 6.32, "RPBE": 9.71, "range": "3.39 eV, 44% of their mean size (1.58 eV without RPBE)", "signs": "agree"}, "desorption": {"about": "Whole, by detailed balance with an ideal gas, assuming that every collision sticks with no barrier, on 15 sites a nm². It may react sooner. The adsorbate's atoms vibrate harmonically on a rigid slab, with imaginary modes and those under 50 cm⁻¹ raised to that, which understates the entropy of what is loosely bound.", "°C": [200, 300, 400], "rev-vdW-DF2_zero_point_change_on_adsorbing_eV": -0.11, "free_energy_of_adsorption_at_10_Pa_eV": {"rev-vdW-DF2": [-3.25, -2.93, -2.62], "r²SCAN+rVV10": [-3.82, -3.5, -3.19], "optB88-vdW": [-2.96, -2.65, -2.33], "RPBE": [-0.62, -0.3, 0.02]}, "log10_rate_constant_per_s": {"rev-vdW-DF2": [-30.9, -22.1, -16.0], "r²SCAN+rVV10": [-37.0, -27.1, -20.3], "optB88-vdW": [-27.9, -19.6, -13.8], "RPBE": [-2.9, 1.0, 3.7], "range": [34.1, 28.1, 24.0], "range_without_RPBE": [9.1, 7.5, 6.5]}}, "in_rev-vdW-DF2": {"bonded": "Mo to 4 Mo; C to 3 Mo (×3); O to 1 Mo; O to 2 Mo; O to 3 Mo", "bonds_to_the_slab_Å": {"Mo1–Mo(s)": [2.73, 2.95, 2.99, 3.25], "C6–Mo(s)": [2.12, 2.21, 2.32], "O7–Mo(s)": [2.11], "C10–Mo(s)": [2.02, 2.23, 2.29], "O11–Mo(s)": [2.15, 2.29], "C12–Mo(s)": [2.07, 2.16, 2.34], "O13–Mo(s)": [2.22, 2.3, 2.44]}, "own_bonds_Å": {"Mo1–C2": 2.03, "C2–O3": 1.15, "Mo1–C4": 2.02, "C4–O5": 1.15, "Mo1–C6": 2.28, "C6–O7": 1.29, "Mo1–C8": 2.04, "C8–O9": 1.15, "Mo1–C10": 2.51, "C10–O11": 1.36, "Mo1–C12": 2.28, "C12–O13": 1.37}, "bader_charge_e": -3.26, "bader_charges_e": {"Mo1": 1.19, "C2": 0.89, "O3": -1.09, "C4": 0.9, "O5": -1.09, "C6": -0.06, "O7": -1.06, "C8": 0.81, "O9": -1.11, "C10": -0.23, "O11": -1.06, "C12": -0.27, "O13": -1.08}, "work_function_eV": {"clean": 4.84, "with_it": 5.11}, "d_band_centre_of_the_bonded_atoms_when_clean_eV": -0.2, "largest_move_of_a_slab_atom_Å": 0.24, "wavenumbers_cm-1": "39 49 59 65 79 84 103 121 141 151 161 201 255 293 307 320 330 334 348 388 394 403 411 420 432 446 451 465 488 518 523 535 547 987 1006 1221 1956 1987 2017", "poses_and_their_eV_above_it_on_the_structures_mesh": [["Mo to 4 Mo; C to 3 Mo (×3); O to 2 Mo (×2); O to 1 Mo", -0.02], ["Mo to 4 Mo; C to 3 Mo (×3); O to 1 Mo; O to 2 Mo; O to 3 Mo", 0.0], ["Mo to 3 Mo; C to 3 Mo (×3); O to 2 Mo (×2); O to 1 Mo", 0.08], ["Mo to 3 Mo; C to 3 Mo (×2); O to 2 Mo (×3); C to 4 Mo", 0.33]], "structure_Å": "Mo1 0.00 0.00 2.30; C2 1.35 0.83 3.56; O3 2.09 1.34 4.28; C4 -1.35 0.51 3.71; O5 -2.10 0.81 4.52; C6 -0.41 2.12 1.57; O7 -0.18 3.26 2.15; C8 0.36 -1.83 3.11; O9 0.55 -2.84 3.65; C10 2.31 -0.17 1.32; O11 3.60 -0.10 1.77; C12 -2.04 -0.51 1.41; O13 -3.28 0.03 1.62; Mo(s) -1.71 1.22 0.17; Mo(s) -0.96 -1.61 0.02; Mo(s) 1.03 1.14 0.05; Mo(s) 1.70 -1.60 0.03; Mo(s) -0.02 3.72 0.09; Mo(s) 3.64 1.21 0.07; Mo(s) 4.53 -1.41 0.14; Mo(s) -3.67 -1.49 0.06; Mo(s) -4.56 1.13 0.06"}, "run_times": ["a search for a fragment's poses with the learned potential PET-MAD (113 atoms): 598 s on 16 vCPUs (AMD EPYC).", "relaxations with a learned potential, and not DFT (113 atoms): 22 s on one shared H100.", "rev-vdW-DF2 relaxation of a slab, 5 runs (100 to 113 atoms): 112 to 533 s each on 16 vCPUs (AMD EPYC).", "rev-vdW-DF2 single point on a slab, with a search for lower electronic states, 4 runs (100 to 113 atoms): 64 to 610 s each on 16 vCPUs (AMD EPYC).", "r²SCAN+rVV10 single point on a slab, with a search for lower electronic states, 2 runs (100 to 113 atoms): 251 to 253 s each on 16 vCPUs (AMD EPYC).", "optB88-vdW single point on a slab, with a search for lower electronic states, 2 runs (100 to 113 atoms): 78 to 100 s each on 16 vCPUs (AMD EPYC).", "RPBE single point on a slab, with a search for lower electronic states, 2 runs (100 to 113 atoms): 63 to 71 s each on 16 vCPUs (AMD EPYC).", "rev-vdW-DF2 force constants of an adsorbate by finite differences in the DFT code, 3 runs (113 atoms): 649 to 832 s each on 16 vCPUs (AMD EPYC)."]}